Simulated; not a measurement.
{"formula": "La4YN5", "space_group": "I4", "property": "Seebeck coefficient against doping and temperature", "of": {"carriers": "holes"}, "method": {"name": "Boltzmann equation at a constant relaxation time, on r²SCAN's bands with spin–orbit coupling", "program": "The DFT code and BoltzTraP2 26.3.1", "known_error": "In our tests on 18 doped crystals with gaps under 1 eV in r²SCAN, it missed 76 measured coefficients by 24 μV/K in the median, and nine in ten by under 100."}, "notes": ["BoltzTraP2 interpolated the bands from 299 k-points that symmetry leaves distinct, and misses further points near the edges by about 1 meV.", "The undoped values hang on the gap, and the coefficient above all on the assumption that electrons and holes have the same relaxation time. At 300 K they hold only for a perfect crystal, since a real one's defects can outnumber so few carriers.", "Each mass is that of one parabolic band with as many holes and the same conductivity or Seebeck coefficient. Those are of the holes alone, and count the undoped crystal's own among them.", "The values without an axis are for grains of all orientations side by side.", "While one sign of carrier conducts, the coefficient depends on how the relaxation time changes with energy, and not on its length. The second set of values has scattering in proportion to the density of states, which in doped crystals missed measurements by more, nearly always falling short, and sometimes had the wrong sign.", "Doping only moves the Fermi level in the static crystal's bands, which is crude at 10²¹ per cm³. Phonon drag and polarons are left out, and whether the crystal can be so doped or so heated isn't calculated."], "caution": "Some of these results are doubtful; see the notes after them.", "structure": {"cell": {"a": 8.135, "c": 5.432}, "sites": [["La", "8c", 0.1026, 0.2982, 0], ["Y", "2a", 0, 0, 0.4945], ["N", "2a", 0, 0, 0.0728], ["N", "8c", 0.0954, 0.2893, 0.5419]], "relaxed_in": "r²SCAN", "starting_structure": "a calculated one from the Alexandria database"}, "values": {"net_doping_per_cm3": [1e+18, 1e+19, 1e+20, 1e+21], "seebeck_coefficient_microvolt_per_K": {"300 K": [610, 415, 231, 78], "600 K": [88, 492, 320, 142], "900 K": [-121, 79, 357, 188]}, "seebeck_coefficient_with_scattering_by_density_of_states_microvolt_per_K": {"300 K": [469, 277, 130, 41], "600 K": [-411, 169, 231, 83], "900 K": [-284, -302, 87, 117]}, "seebeck_coefficient_by_axis_microvolt_per_K": {"a": {"300 K": [607, 411, 228, 77], "600 K": [-78, 472, 316, 138], "900 K": [-207, -54, 339, 181]}, "c": {"300 K": [614, 418, 235, 80], "600 K": [532, 515, 324, 146], "900 K": [287, 424, 378, 196]}}, "conductivity_over_relaxation_time_1e18_per_ohm_m_s": {"300 K": [0.033, 0.33, 3.2, 27], "600 K": [0.077, 0.28, 2.7, 24], "900 K": [0.71, 0.63, 2.3, 21]}, "conductivity_over_relaxation_time_by_axis_1e18_per_ohm_m_s": {"a": {"300 K": [0.027, 0.27, 2.6, 21], "600 K": [0.084, 0.23, 2.2, 19], "900 K": [0.88, 0.68, 1.9, 16]}, "c": {"300 K": [0.045, 0.44, 4.3, 38], "600 K": [0.063, 0.39, 3.8, 34], "900 K": [0.37, 0.52, 3.3, 30]}}, "undoped_seebeck_coefficient_microvolt_per_K": {"300 K": -362, "600 K": -191, "900 K": -138}, "undoped_seebeck_coefficient_with_scattering_by_density_of_states_microvolt_per_K": {"300 K": -763, "600 K": -406, "900 K": -280}, "undoped_seebeck_coefficient_by_axis_microvolt_per_K": {"a": {"300 K": -540, "600 K": -295, "900 K": -218}, "c": {"300 K": 542, "600 K": 341, "900 K": 263}}, "undoped_conductivity_over_relaxation_time_1e18_per_ohm_m_s": {"300 K": 0.00032, "600 K": 0.09, "900 K": 0.74}, "undoped_conductivity_over_relaxation_time_by_axis_1e18_per_ohm_m_s": {"a": {"300 K": 0.00041, "600 K": 0.11, "900 K": 0.93}, "c": {"300 K": 0.00016, "600 K": 0.044, "900 K": 0.36}}, "undoped_carriers_of_each_sign_per_cm3": {"300 K": 2500000000000000.0, "600 K": 7.8e+17, "900 K": 7.1e+18}, "fermi_level_below_the_valence_band_top_eV": {"300 K": [-0.1, -0.04, 0.03, 0.14], "600 K": [-0.26, -0.16, -0.04, 0.12], "900 K": [-0.33, -0.29, -0.13, 0.07]}, "conductivity_mass_in_electron_masses": {"300 K": [0.86, 0.86, 0.89, 1.1], "600 K": [1.0, 1.0, 1.0, 1.2], "900 K": [1.2, 1.2, 1.2, 1.4]}, "seebeck_mass_in_electron_masses": {"300 K": [2.5, 2.5, 2.7, 2.7], "600 K": [2.7, 2.8, 2.8, 2.8], "900 K": [2.8, 2.8, 2.8, 2.9]}, "highest_power_factor_over_relaxation_time_1e10_W_per_m_K2_s": {"300 K": 21, "600 K": 48, "900 K": 74}, "doping_at_that_power_factor_per_cm3": {"300 K": 3e+20, "600 K": 8e+20, "900 K": 1e+21}, "seebeck_coefficient_at_that_power_factor_microvolt_per_K": {"300 K": 143, "600 K": 155, "900 K": 188}, "gap_of_these_bands_eV": 0.46}, "ground_state": {"method": "r²SCAN", "program": "dft", "energy_above_hull_meV_per_atom": 31, "magnetic_order": "none"}, "notes_on_the_results": {"notes": ["The undoped crystal's own electrons and holes change the coefficient by 10 μV/K or more up to 10¹⁹ per cm³ at 600 K and up to 10²⁰ at 900 K, and the second set's often at heavier doping and lower temperature too. Those values, of which some even have their sign reversed, hang on the gap, and on giving electrons and holes the same relaxation time. r²SCAN usually makes a gap too narrow. HSE06 gives these bands a gap of 0.92 eV.", "The bands have a gap of 0.46 eV, against a gap of 0.55 eV without spin–orbit coupling. r²SCAN puts empty f bands too low and filled ones too high, so these results would be unreliable if the narrow f bands of La lay near a band edge, which this calculation doesn't tell.", "Within 0.3 eV of their top, the valence bands have maxima at the zone-boundary point k = (1, 0, 0) (one valley), at the zone-boundary point k = (1, 0, 0) (one valley, 0.02 eV lower), at a point near k = (0.35, 0.3, 0) (4 valleys, in one spin–orbit branch, 0.03 eV lower), at the zone-boundary point k = (0.5, 0.5, 0) (2 valleys, in one spin–orbit branch, 0.06 eV lower) and further off at other points. Here k is in the reciprocal axes of the conventional cell. Valleys with a barrier of under 15 meV between them count as one. Where the coupling parts the spins, a valley that is named for a point may lie beside it.", "The highest power factor is sought among the dopings of 10¹⁷ to 10²¹ per cm³ that give the coefficient the carriers' own sign, and leave the Fermi level within 0.5 eV of the gap. At 900 K it is still rising at one of those limits.", "The remaining notes are on the crystal's structure and ground state.", "At its size, the gap in r²SCAN is typically 20 to 40% too narrow, by our tests, and can be under half the real one."]}, "run_times": {"this_property": ["r²SCAN+SOC single point with band energies, 3 runs (10 atoms, 96 k-points): from 27 s (bands at 42 k-points) to 94 s (bands at 157 k-points) on 16 vCPUs (Intel Xeon), summing to 2.5 min.", "BoltzTraP2, band interpolation and Boltzmann transport (10 atoms, 22 bands, 299 irreducible k-points): 10 s on 4 vCPUs (Intel Xeon).", "BoltzTraP2, band interpolation and search for valleys (10 atoms, 22 bands, 299 irreducible k-points): 4 s on 4 vCPUs (Intel Xeon).", "Together these used 41 vCPU-minutes."]}}